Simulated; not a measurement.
{"formula": "La2VN3", "space_group": "C2/c", "property": "Bader charges", "method": {"name": "r²SCAN, with Bader's analysis of the density", "program": "our DFT code", "known_error": "In our tests on over 100 crystals, our DFT code's and VASP's mean charges of an element differed by 0.01 e in the median, and by about 0.3 e at most, in perchlorates, where our DFT code's match a calculation with all the electrons."}, "notes": ["Sites are numbered by element in the order of the structure's list, and are given only where an element's atoms differ by 0.05 e or more.", "A Bader charge is not an oxidation state: in a salt it's usually smaller, and in an alloy it also counts how the atoms share the space.", "Our own script averages the atoms' charges, and gives any maximum of the density on a bond between two like atoms of a non-metal or metalloid to those atoms.", "Electrons between the atoms, as in an electride, count as an atom's unless the density has a maximum there."], "caution": "The crystal's structure or ground state is in some doubt; see the notes after the results.", "values": {"mean_charges_e": {"La": 1.71, "V": 1.55, "N": -1.66}, "charges_of_unlike_sites_e": {"N1": -1.68, "N2": -1.62, "N3": -1.69, "N4": -1.63}, "mean_basin_volumes_Å3": {"La": 19.6, "V": 9.3, "N": 14.3}}, "structure": {"cell": {"a": 5.434, "b": 11.089, "c": 12.153, "beta": 93.89}, "sites": [["La", "8f", 0.2246, 0.1992, 0.3504], ["La", "8f", 0.2363, 0.1101, 0.9257], ["V", "8f", 0.2116, 0.4997, 0.3266], ["N", "4e", 0, 0.3742, 0.25], ["N", "4e", 0, 0.9979, 0.25], ["N", "8f", 0.1989, 0.3361, 0.8702], ["N", "8f", 0.2421, 0.09, 0.5463]], "relaxed_in": "r²SCAN", "starting_structure": "a calculated one from the Alexandria database"}, "ground_state": {"method": "r²SCAN", "program": "our DFT code", "energy_above_hull_meV_per_atom": 0, "magnetic_order": "none"}, "notes_on_the_results": {"notes": ["The remaining notes are on the crystal's structure and ground state.", "The crystal's relaxation began in space group Cmce with 24 atoms in the primitive cell, and didn't keep that symmetry.", "Learned potentials relaxed some other structures of this formula and put them higher, and DFT didn't calculate them, so one may still be lower."]}, "run_times": {"this_property": ["Our DFT code, r²SCAN single point with Bader charges (24 atoms, 240 k-points): 7.8 min on 4 vCPUs (Intel Xeon)."]}}